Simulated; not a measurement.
{"formula": "Pr3Si2O8Cl", "space_group": "C2/c", "property": "relaxed structure and formation energy", "method": {"name": "r²SCAN", "program": "our DFT code", "known_error": "On compounds of trivalent lanthanides with 4f in the core in our tests, it missed measured volumes by 1.5% and five formation enthalpies by 0.1 eV per atom on average. Its competing phases and elements may have used any of our builds. Put on one zero, their energies agreed within 0.13 meV per atom in nine of ten, but about one magnetic run in fifty ended in another state."}, "notes": ["A learned potential took the relaxation's first steps, and DFT finished it. No distortion of lower symmetry was looked for, except any that an order of spins or orbitals brings, so the crystal may be unstable against one.", "The hull is built from a list of measured and predicted phases of these elements, in the same method. Most of those were relaxed by a learned potential and then loosely by DFT, which in a few left the potential's cell as it was.", "A label such as Pr1 counts that element's sites, in the structure's order.", "Our list of phases has no other structure of this formula, so none was compared.", "Pr is calculated as trivalent, with its 4f electrons held in the core, so their moment and levels are left out. Its PAW file is pslibrary's, regenerated with an added f projector that was set by agreement with VASP.", "Holding 4f in the core leaves false steps in formation energy from one lanthanide to the next. In our tests against measurement, and relative to La₂O₃, the sesquioxides in plain r²SCAN are bound too weakly by 0.4 eV for each Pr, 0.25 for Nd and 0.1 for Sm, and too strongly by up to 0.1 for Tb to Er and 0.2 for Tm. Gd's and Lu's, with 4f in the valence, are 0.15 and 0.2 too weak on that scale. The steps are smaller in alloys. The energy above the hull mostly cancels these steps. A frozen 4f shell overstates the lanthanides' contraction. In our r²SCAN tests against measured cells, insulators' volumes were typically 2% too large with Pr or Nd and 1 to 2% too small with Dy to Tm, against 0.5% too large with Y, La or Lu. Pr's filled 4f level can really lie above the anions' bands, and narrow the gap greatly. Pr₂O₃'s measured optical gap is 3.9 eV (quoted by Boust et al., arXiv:2110.00400), while in our test HSE06 gave 5.3 with Pr's 4f shell frozen.", "The gap in r²SCAN is usually too narrow, unless a real 4f level lies inside it."], "structure": {"cell": {"a": 14.268, "b": 6.477, "c": 8.834, "beta": 98.27}, "sites": [["Pr", "4e", 0, 0.071, 0.25], ["Pr", "8f", 0.1862, 0.3943, 0.672], ["Si", "8f", 0.1584, 0.0538, 0.0264], ["O", "8f", 0.0778, 0.1242, 0.5342], ["O", "8f", 0.1459, 0.2358, 0.1469], ["O", "8f", 0.1541, 0.1136, 0.8476], ["O", "8f", 0.239, 0.4416, 0.4192], ["Cl", "4e", 0, 0.5228, 0.25]], "relaxed_in": "r²SCAN", "before_relaxation": {"source": "a calculated one from the Materials Project", "space_group": "C2/c", "cell": {"a": 14.258, "b": 6.462, "c": 8.823, "beta": 98.32}, "sites": [["Pr", "4e", 0, 0.0729, 0.25], ["Pr", "8f", 0.1858, 0.3945, 0.6715], ["Si", "8f", 0.1583, 0.0538, 0.0259], ["O", "8f", 0.0777, 0.1253, 0.5331], ["O", "8f", 0.145, 0.237, 0.1455], ["O", "8f", 0.1545, 0.1127, 0.8465], ["O", "8f", 0.2389, 0.4419, 0.4187], ["Cl", "4e", 0, 0.525, 0.25]]}}, "values": {"formation_energy_eV_per_atom": -3.433, "energy_above_hull_meV_per_atom": 0, "band_gap_eV": 5.74, "gap_is_direct": true, "least_direct_gap_eV": 5.74, "density_g_per_cm3": 5.28, "volume_Å3_per_atom": 14.43, "magnetic_order_without_4f_moments": "none", "dimensions_of_bonding": 3, "is_polar": false, "nearest_neighbours_Å": {"Si–O": 1.62, "Pr–O": 2.45, "Pr–Cl": 2.89}, "neighbours": {"Pr1": "8 O (2 at 2.54, 4 at 2.62 and 2 at 2.66 Å) and 1 Cl at 2.93 Å [1 more Cl at 3.55 Å]", "Pr2": "8 O at 2.45 to 2.81 Å and 1 Cl at 2.89 Å", "Si": "4 O (2 at 1.62 and 2 at 1.64 Å) [SiO₄ tetrahedron, angles 106 to 118°]", "O1, O2, O3 and O4": "1 Si at 1.62 to 1.64 Å and 3 Pr at 2.45 to 2.81 Å", "Cl": "3 Pr (2 at 2.89 and 1 at 2.93 Å)"}, "shortest_distances_of_other_pairs_Å": {"Pr–Si": 3.18, "Si–Si": 3.72, "Pr–Pr": 3.87}, "lowest_mixture_of_other_formulas": [{"formula": "Pr2Si2O7", "space_group": "P2_1/c", "share_of_atoms": 0.786, "formation_energy_eV_per_atom": -3.423, "structure_is_from": "the Materials Project"}, {"formula": "PrOCl", "space_group": "P4/nmm", "share_of_atoms": 0.214, "formation_energy_eV_per_atom": -3.365, "structure_is_from": "the Materials Project"}], "energy_above_that_mixture_meV_per_atom": -23}, "notes_on_the_results": {"notes": ["Through its 8 O and 1 Cl, Pr1 shares edges with 8 Pr and 4 Si, and corners with 2 Pr. Through its 8 O and 1 Cl, Pr2 shares faces with 2 Pr, edges with 4 Pr and 3 Si, and corners with 4 Pr and 2 Si. Through its 4 O, Si shares edges with 5 Pr, and corners with 2 Pr.", "The formation energy is relative to double hcp Pr, diamond Si, O₂ molecules and Cl₂ molecules.", "The relaxed crystal is itself among the listed phases, one from the Materials Project, and the Materials Project or the COD lists a sample in its space group.", "No moments survive from a start with parallel spins.", "The band gap is direct, at Γ."]}, "run_times": {"relaxation_and_ground_state": ["The learned potential PET-OMat, first guess at the structure, which DFT may not use (28 atoms): 12 s on 4 vCPUs (AMD EPYC).", "Our DFT code, r²SCAN single point, 2 runs (28 atoms): 10 s (30 k-points, spin-polarised) and 10 s (120 k-points) on 16 vCPUs (AMD EPYC).", "Our DFT code, r²SCAN relaxation (28 atoms, 30 k-points, 6 steps): 15 s on 16 vCPUs (AMD EPYC).", "Our DFT code, r²SCAN single point with band energies, 2 runs (28 atoms, 30 k-points): 7 s (bands at 14 k-points) and 19 s (bands at 78 k-points) on 16 vCPUs (AMD EPYC).", "Together these used 17 vCPU-minutes."]}}